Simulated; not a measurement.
{"formula": "MgRh4Ga3", "space_group": "Pmmm", "property": "electric field gradients and quadrupole couplings", "method": {"name": "r²SCAN", "program": "dft", "known_error": "In our tests on 74 crystals, 83 quadrupole couplings of various elements lay typically 10% from the measured ones, and within 25% four times in five, though small ones can be far off."}, "notes": ["The gradients are for atoms at rest. Vzz is the tensor's principal value of largest size. A coupling is the size of eQVzz/h, for the isotope's tabulated quadrupole moment Q (Stone, IAEA, INDC(NDS)-0833, 2021). A site's number counts its element's sites in the structure's order."], "caution": "Some of these results are doubtful; see the notes after them.", "values": {"sites": {"Mg": {"Vzz_1e21_V_per_m2": 0.57, "asymmetry": 0.86, "isotope": "25Mg", "quadrupole_coupling_size_MHz": 2.76, "highest_NQR_line_MHz": 0.748}, "Rh1": {"Vzz_1e21_V_per_m2": -1.31, "asymmetry": 0.57}, "Rh2": {"Vzz_1e21_V_per_m2": 1.79, "asymmetry": 0.02}, "Rh3": {"Vzz_1e21_V_per_m2": 0.43, "asymmetry": 0.99}, "Ga1": {"Vzz_1e21_V_per_m2": 1.76, "asymmetry": 0.73, "Vzz_axis": "along b", "isotope": "69Ga", "quadrupole_coupling_size_MHz": 7.29, "highest_NQR_line_MHz": 3.96}, "Ga2": {"Vzz_1e21_V_per_m2": 1.48, "asymmetry": 0.24, "Vzz_axis": "along a", "isotope": "69Ga", "quadrupole_coupling_size_MHz": 6.12, "highest_NQR_line_MHz": 3.09}}}, "structure": {"cell": {"a": 3.016, "b": 4.262, "c": 8.523}, "sites": [["Mg", "1a", 0, 0, 0], ["Rh", "1f", 0.5, 0.5, 0], ["Rh", "1h", 0.5, 0.5, 0.5], ["Rh", "2s", 0.5, 0, 0.261], ["Ga", "1c", 0, 0, 0.5], ["Ga", "2r", 0, 0.5, 0.2444]], "relaxed_in": "r²SCAN", "starting_structure": "a calculated one from the Alexandria database"}, "ground_state": {"method": "r²SCAN", "program": "dft", "energy_above_hull_meV_per_atom": 14, "magnetic_order": "none"}, "notes_on_the_results": {"notes": ["By Löwdin's projections, Ga1's p orbital along the axis of Vzz holds 0.72 electrons, and the two across it 0.73 each on average; Ga2's p orbital along the axis of Vzz holds 0.72 electrons, and the two across it 0.80 each on average. These counts move charge from anions to cations, so they compare only between sites with like neighbours, and to about 0.03 electron. In our tests an imbalance of under 0.2 electron followed the gradient poorly.", "At Mg, Rh1, Rh2 and Rh3, a coarser mesh of k-points may change the gradient by up to a quarter, or by 0.04 × 10²¹ V/m² where it is small.", "Where the asymmetry is near 1, Vzz's sign and axis say little.", "The remaining notes are on the crystal's structure and ground state.", "The crystal lies 14 meV per atom above another structure of this formula, one built by analogy with a form of HoRh₄Ga₃, in space group R-3m."]}, "run_times": {"this_property": ["r²SCAN single point with electric field gradients, 2 runs (8 atoms): 11 s (1,650 k-points) and 22 s (3,528 k-points) on 16 vCPUs (AMD EPYC).", "r²SCAN single point (8 atoms, 800 k-points): 29 s on 4 vCPUs (AMD EPYC).", "Together these used 11 vCPU-minutes."]}}